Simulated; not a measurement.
{"material": "amorphous Si₇₁Mg₂₉ oxide", "nominal_atomic_percent": {"Mg": 10.7, "O": 63.1, "Si": 26.2}, "how_its_cells_were_made": "The learned potential PET-MAD-S 1.6 cooled 6 melts of about 99 atoms (starting temperature 4000 to 4400 K) at 87 to 98 K/ps, with its pressure corrected to DFT's, to 45% of their starting temperature, and then to 300 K in a few ps. VASP, in r²SCAN+rVV10 without spin, then relaxed each glass's atoms and volume at 0 K. Springs kept the hot anions from pairing. So fast a quench leaves more disorder than a real glass has, and the composition may really crystallise or unmix.", "cell": "Number 4 of 6. One cell's values scatter about the glass's.", "atoms_in_the_cell": {"Mg": 11, "O": 63, "Si": 26}, "structure": {"method": "A learned potential's quench, last relaxed in r²SCAN+rVV10 by our DFT code.", "cubic_cell_side_angstrom": 10.936, "positions_angstrom": {"Mg": [[5.02, 8.26, 1.05], [2.26, 7.49, 3.3], [6.55, 9.79, 6.73], [4.88, 4.96, 7.26], [2.22, 3.19, 6.94], [3.86, 2.94, 9.38], [7.86, 6.28, 6.17], [1.3, 4.61, 10.44], [0.45, 4.82, 2.23], [3.61, 7.5, 6.28], [5.38, 10.64, 9.72]], "O": [[10.64, 8.25, 6.29], [4.49, 9.74, 3.13], [5.04, 10.25, 0.66], [9.06, 5.73, 9.89], [5.37, 5.24, 0.89], [5.43, 7.19, 10.22], [8.95, 3.9, 5.54], [3.23, 7.66, 1.53], [5.05, 1.44, 9.07], [6.06, 0.84, 2.71], [10.18, 10.0, 4.23], [1.75, 5.55, 3.69], [9.93, 1.4, 5.41], [9.45, 5.67, 7.27], [1.12, 6.06, 0.93], [1.52, 1.23, 0.2], [8.14, 2.25, 3.64], [4.89, 4.64, 9.23], [6.49, 3.17, 1.79], [8.03, 3.4, 10.23], [8.17, 5.08, 1.27], [6.72, 3.09, 7.81], [3.13, 6.05, 10.41], [4.92, 9.07, 5.81], [9.08, 8.06, 2.89], [6.28, 9.22, 8.64], [3.12, 5.39, 6.13], [10.48, 4.03, 0.52], [1.71, 2.94, 2.26], [1.96, 2.37, 8.76], [1.12, 0.97, 4.0], [9.87, 7.81, 8.67], [8.01, 1.15, 8.87], [10.67, 3.24, 3.69], [6.65, 5.33, 3.29], [3.59, 1.15, 1.87], [4.81, 7.01, 7.72], [0.76, 8.37, 2.65], [8.02, 8.16, 6.64], [0.49, 3.84, 6.5], [6.53, 7.49, 1.88], [6.0, 0.72, 6.67], [4.25, 2.96, 7.18], [6.85, 8.89, 4.05], [1.67, 8.25, 10.32], [9.37, 3.21, 8.05], [1.91, 10.64, 9.08], [2.02, 8.5, 7.62], [10.14, 10.28, 1.71], [9.32, 10.16, 7.71], [0.95, 10.5, 6.15], [4.7, 7.21, 4.09], [8.91, 10.26, 10.37], [3.0, 3.33, 0.15], [8.27, 1.25, 1.23], [7.59, 9.78, 1.65], [0.59, 5.56, 8.92], [2.3, 3.19, 4.8], [3.93, 9.07, 9.27], [4.26, 4.67, 3.94], [2.17, 8.22, 5.15], [10.62, 1.0, 9.23], [6.09, 5.62, 5.76]], "Si": [[5.19, 8.06, 8.84], [2.54, 2.13, 1.09], [1.26, 1.12, 9.53], [2.22, 7.09, 0.41], [5.24, 8.81, 4.28], [2.3, 9.1, 9.12], [5.45, 5.71, 4.27], [5.5, 1.93, 7.55], [9.27, 0.15, 9.04], [8.76, 10.65, 0.99], [8.0, 2.76, 8.75], [1.2, 8.87, 6.23], [6.66, 4.79, 1.76], [9.42, 8.58, 7.31], [9.36, 2.68, 4.56], [4.79, 0.06, 2.07], [10.35, 9.11, 2.85], [9.95, 4.12, 6.86], [4.72, 5.68, 10.42], [7.24, 1.87, 2.33], [0.04, 0.22, 4.97], [10.11, 6.21, 8.77], [7.54, 8.46, 2.59], [2.79, 4.8, 4.65], [1.24, 2.54, 3.75], [9.02, 4.5, 0.01]]}}, "density": {"method": "The volume that VASP's r²SCAN+rVV10 gave after the learned potential's quench.", "known_error": "It was 4% from the measured density (root mean square) in 45 oxide glasses and dense films.", "g_per_cm3": 2.55}, "thermal_conductivity": {"method": "Calculated by the harmonic theory of Allen and Feldman, in r²SCAN+rVV10 without spin, by our plane-wave PAW DFT code. That relaxed the cell's atoms again at its volume, to 0.003 eV/Å, and found its force constants by perturbation theory, at 500 eV and Γ. They were interpolated to 4×4×4 wavevectors, with the long-ranged forces of the Born charges. A mode's diffusivity sums its couplings to the others by the heat flux, and we gave that sum's delta function a Gaussian's standard deviation of 1.4 meV, which is four spacings of the lower half of the modes. The modes have Bose–Einstein statistics, and the structure is frozen at every temperature. Anharmonicity, the long free paths of sound waves, any electrons' heat and a film's interfaces are left out.", "known_error": "It usually reads low, and it failed its check on films. For about 55 bulk oxide glasses at room temperature, it gave a median 0.8 of the measured value, and 0.65 to 1.1 for eight in ten. About a quarter of those were measured as diffusivities, which we multiplied by our own heat capacities. For 19 oxide and nitride films the median was 0.8 too, but that range was 0.5 to 1.6, and it predicted the changes between one laboratory's films no better than assuming none. In–Zn and In–Ga–Zn oxides read 0.45 to 0.75, and no oxide of Hf or Zr could be checked. Other temperatures are nearly unchecked, and the cold values can be much lower still, as Si₃N₄'s was at 100 K.", "at_300_k_w_per_m_k": 0.971, "along_x_y_and_z_at_300_k_w_per_m_k": [0.932, 0.995, 0.986], "by_temperature_w_per_m_k": {"100 K": 0.466, "150 K": 0.665, "200 K": 0.803, "250 K": 0.9, "300 K": 0.971, "400 K": 1.07, "500 K": 1.12, "600 K": 1.16}}, "dielectric_response": {"method": "Perturbation theory in r²SCAN+rVV10 by our DFT code, on a shifted 2×2×2 mesh, with the ions' part from the harmonic modes at Γ. One soft mode can dominate that part in a cell.", "known_error": "These weren't themselves checked against measurements. In 356 oxide cells both constants were a median 2% above those of a method in VASP, whose static constant erred by about 25% against measured oxides. That one was 1.6 to 1.8 times too high for five of nine films with much La or Zr, and only 0.4 to 0.6 of the four highest measured constants, those of Nb₂O₅, SrTa₂O₆, LaLuO₃ and a bismuth borate.", "electronic_dielectric_constant": 2.38, "static_dielectric_constant": 5.76, "mean_born_charges_e": {"Mg": 2.03, "O": -1.65, "Si": 3.15}}, "run_times": ["r²SCAN+rVV10 relaxation, perturbation theory with a field and Allen–Feldman sums in our DFT code (100 atoms): 359 s on 16 vCPUs (AMD EPYC)."]}